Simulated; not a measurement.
{"formula": "Rb2KUO4", "space_group": "C2/m", "property": "band gap", "method": {"name": "HSE06, without phonons or spin–orbit coupling", "program": "dft", "known_error": "We have no test on such magnets, and in our tests on four magnetic dioxides of actinides HSE06 missed the measured gap by 0.3 eV on average."}, "notes": ["Whether the gap is direct is judged in the zone of the magnetic cell, which is twice as large as the crystal's primitive cell and folds its bands.", "Spin–orbit coupling, which is left out, splits a partly filled f shell, and may change this gap markedly.", "The remaining notes are on the crystal's structure and ground state.", "The ground state's moments on uranium are the spins alone, without the orbital moments that spin–orbit coupling brings. The real moments on uranium, and their order, may be quite different, or they may vanish.", "r²SCAN+U can choose the wrong magnetic order, or give one to a crystal that really has none."], "structure": {"cell": {"a": 12.884, "b": 3.599, "c": 6.591, "beta": 103.33}, "sites": [["Rb", "4i", 0.262, 0, 0.7616], ["K", "2a", 0, 0, 0], ["U", "2d", 0, 0.5, 0.5], ["O", "4i", 0.0906, 0, 0.4125], ["O", "4i", 0.4026, 0, 0.2103]], "relaxed_in": "r²SCAN+U (U = 1 eV on uranium)", "starting_structure": "a calculated one from the Alexandria database"}, "values": {"band_gap_eV": 3.64, "gap_type": "direct", "least_direct_gap_eV": 3.64, "band_gap_with_spin_orbit_eV": null, "sizes_of_the_largest_moments_within_atomic_spheres_μB": {"U": 0.84}}, "ground_state": {"method": "r²SCAN+U", "program": "dft", "energy_above_hull_meV_per_atom": 0, "band_gap_eV": 2.27, "band_gap_with_spin_orbit_eV": 1.94, "magnetic_order": "antiferromagnetic"}, "notes_on_the_results": {"notes": ["HSE06 with spin–orbit coupling isn't set up here for magnets. The change that the coupling makes in r²SCAN+U would leave a gap of 3.31 eV, but what it does to this partly filled shell there needn't hold in HSE06."]}, "run_times": {"this_property": ["HSE06 single point with band energies, 2 runs (16 atoms, 36 k-points, bands at 6 k-points, spin-polarised): 7.7 to 9.0 min each on 16 vCPUs (Intel Xeon).", "PBEsol+U single point, 2 runs (16 atoms, 12 k-points, spin-polarised): 14 to 18 s each on 4 vCPUs (Intel Xeon).", "PBEsol+U search for the lowest filling of the orbitals (16 atoms, 12 k-points, spin-polarised, light settings): 56 s on 4 vCPUs (Intel Xeon).", "Together these used 4.5 vCPU-hours."]}}